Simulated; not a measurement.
{"formula": "PtSiS", "space_group": "Pca2_1", "property": "effective masses", "method": {"name": "r²SCAN without spin–orbit coupling or phonons, as the bare bands' conductivity masses, averaged over each edge's carriers at 300 K", "program": "The DFT code and BoltzTraP2 26.3.1", "known_error": "In our tests against HSE06 with spin–orbit coupling, r²SCAN's mean masses were 8% off for the electrons of 12 semiconductors and 13% off for the holes of nine, which were mostly too light."}, "notes": ["A carrier's mass is the harmonic mean over directions.", "The distance to the next band is the least at one k-point, among the states within 0.1 eV of the edge.", "Coordinates of k are in the reciprocal axes of the conventional cell.", "The remaining notes are on the crystal's structure and ground state.", "The gap in r²SCAN is typically 20 to 30% too narrow, by our tests."], "values": {"electron_mass_mₑ": 0.3, "electron_masses_by_direction_mₑ": {"along c": 0.25, "along a": 0.27, "along b": 0.42}, "electron_density_of_states_mass_mₑ": 0.74, "effective_density_of_conduction_states_at_300_K_per_cm3": 1.6e+19, "conduction_bottom_at": "near k = (0.37, 0.5, 0.35)", "distance_to_the_next_conduction_band_eV": 0.4, "hole_mass_mₑ": 0.46, "hole_masses_by_direction_mₑ": {"along b": 0.38, "along a": 0.42, "along c": 0.72}, "hole_density_of_states_mass_mₑ": 1.3, "effective_density_of_valence_states_at_300_K_per_cm3": 3.8e+19, "valence_top_at": "near k = (0.42, 0.41, 0)", "distance_to_the_next_valence_band_eV": 0.0}, "structure": {"cell": {"a": 5.799, "b": 5.886, "c": 5.746}, "sites": [["Pt", "4a", 0.0119, 0.2383, 0], ["Si", "4a", 0.1074, 0.1322, 0.3893], ["S", "4a", 0.1112, 0.6408, 0.1032]], "relaxed_in": "r²SCAN", "starting_structure": "a calculated one from the Alexandria database"}, "ground_state": {"method": "r²SCAN", "program": "dft", "energy_above_hull_meV_per_atom": 0, "magnetic_order": "none"}, "run_times": {"this_property": ["r²SCAN single point with band energies, 2 runs (12 atoms, 54 k-points): 9 s (bands at 2 k-points) and 34 s (bands at 54 k-points) on 4 vCPUs (AMD EPYC).", "r²SCAN single point with band energies, 5 runs (12 atoms, 54 k-points): from 14 s (bands at 236 k-points) to 22 s (bands at 270 k-points) on 16 vCPUs (AMD EPYC), summing to 90 s.", "BoltzTraP2, band interpolation and Boltzmann transport (12 atoms, 6 bands, 766 irreducible k-points): 25 s on 4 vCPUs (AMD EPYC).", "Together these used 29 vCPU-minutes."]}}